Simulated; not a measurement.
{"formula": "ScNi2", "space_group": "Fd-3m", "property": "relaxed structure and ground state", "method": {"name": "r²SCAN+D4", "program": "dft", "in_general": "The crystal is relaxed with density functional theory in a plane-wave PAW code, using r²SCAN+D4, with spin. That is r²SCAN, a meta-GGA functional, with the D4 correction for dispersion forces. DFT starts from a learned potential's guess (PET-MAD or PET-OMat) where that lies near the starting structure, and from the starting structure too where the guess goes far. A few collinear magnetic orders are tried wherever a moment survives, and the relaxation keeps the starting symmetry unless such an order lowers it. All this is at 0 K, for perfectly ordered crystals, without zero-point energy, spin–orbit coupling or a Hubbard U. D4 adds an attraction between pairs of atoms, whose strength goes by their elements, their numbers of neighbours and their estimated charges, and a term for triples. For many elements the pairs' strength can change abruptly with the number of neighbours, which put steps of up to 40 meV per atom in the energies of their measured crystals as we scaled the cells. Such steps turned up with Be, Na, Mg, K, Ca, Cr, Mn, Fe, Co, Ni, Rb, Sr, Tc, Ru, Pd, In, Sn, Cs, Ba, Eu, Re, Os, Tl and Pb, though seldom with some of them. Smaller ones, of up to about 7 meV per atom, also turned up with some of the other elements, most often Mo and W."}, "notes": ["The dispersion term of r²SCAN+D4 can change abruptly with an atom's number of neighbours. As we scaled measured crystals' cells, this put steps of up to 12 meV per atom in the energies of some with Ni. We didn't check this crystal or its elements' references for such a step. One could make its cell and energy wrong."], "structure": {"origin_choice": 2, "cell": {"a": 6.827}, "sites": [["Sc", "8a", 0.125, 0.125, 0.125], ["Ni", "16d", 0.5, 0.5, 0.5]], "relaxed_in": "r²SCAN+D4", "starting_structure": "a measured one from the Crystallography Open Database", "before_relaxation": {"space_group": "Fd-3m", "origin_choice": 2, "cell": {"a": 6.906}, "sites": [["Sc", "8a", 0.125, 0.125, 0.125], ["Ni", "16d", 0.5, 0.5, 0.5]]}}, "values": {"volume_Å3_per_atom": 13.26, "density_g_per_cm3": 6.78, "formation_energy_eV_per_atom": -0.487, "band_gap_eV": 0.0, "magnetic_order": "none"}, "measured": ["Measured at an unlisted temperature: a = 6.906 Å (Izvestiya Akademii Nauk SSSR, Metally, page 203, 1984; COD 1522484). The relaxed volume is 3.4% smaller."], "notes_on_the_results": {"notes": ["Relaxed ScNi₂: space group Fd-3m, 6 atoms in the primitive cell, 13.26 Å³ per atom, 6.78 g/cm³", "Neighbours: Sc has 12 Ni at 2.83 Å and 4 Sc at 2.96 Å. Ni has 6 Ni at 2.41 Å and 6 Sc at 2.83 Å [icosahedron].", "Formation energy: −0.487 eV per atom, from hcp Sc (space group P6_3/mmc, ferromagnetic in r²SCAN+D4, unlike the real metal; the moments lower it by about 40 meV per atom) and ferromagnetic fcc Ni (space group Fm-3m).", "Magnetism: no moments. No lower state came from starting with parallel spins. The first, coarse run had moments, which died in the relaxation.", "Band gap (r²SCAN+D4): none, so it is a metal. The density of states at the Fermi level, averaged over about 0.1 eV, is 0.61 per eV per atom."]}, "run_times": {"this_calculation": ["r²SCAN+D4 single point, 5 runs (6 atoms): from 4 s (432 k-points, light settings) to 5 s (10×10×10 k-mesh) on 4 vCPUs (AMD EPYC), summing to 23 s.", "r²SCAN+D4 relaxation, 2 runs (6 atoms, 8×8×8 k-mesh, spin-polarised): 10 s (5 steps) and 12 s (6 steps) on 4 vCPUs (AMD EPYC).", "r²SCAN+D4 single point with band energies (6 atoms, 8×8×8 k-mesh, bands at 108 k-points): 6 s on 4 vCPUs (AMD EPYC).", "Together these used 3.4 vCPU-minutes."]}}